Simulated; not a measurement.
{"material": "amorphous Mo₇₀B₃₀", "nominal_atomic_percent": {"B": 30.0, "Mo": 70.0}, "how_its_cells_were_made": "The learned potential PET-MAD-S 1.6 cooled 6 melts of about 100 atoms (starting temperature 3900 to 4200 K) at 110 K/ps, with its pressure corrected to DFT's, to 45% of their starting temperature, and then to 300 K in a few ps. VASP, in r²SCAN at one k-point, without spin, then relaxed each glass's atoms and volume at 0 K. So fast a quench leaves more disorder than a real glass has, and the composition may really crystallise or unmix.", "cells": 6, "density": {"method": "The volume that VASP's r²SCAN gave after the learned potential's quench.", "known_error": "Against 31 measured amorphous metals it was 3% high on average, and its root-mean-square error in a change was 9%.", "g_per_cm3": 9.0}, "resistivity": {"method": "Calculated by the Kubo–Greenwood formula, in r²SCAN without spin, by our plane-wave PAW DFT code, at 500 eV on a shifted 3×3×3 mesh. The formula's delta function is broadened to a half-width of 0.1 eV at 1/e of its height. The cells' conductivities are averaged over the axes and then over the cells. The structure is VASP's relaxed one, with no thermal motion, so the temperature enters only by the Fermi function. Spin–orbit coupling, localisation beyond the cell, and a real sample's impurities, voids and surfaces are left out.", "known_error": "It narrowly missed our bar on 93 measured amorphous metals with under 40% of Mn, Fe and Co. It was about 10% low on average, and the root-mean-square error of the logarithm was 26% (32% among films), against 53% for one constant. By a split made afterwards, the 71 that are based on transition metals give 21% against 28%, with 83% of clearly different pairs in the right order, where our bar is 85%. All ten that measure over 300 µΩ cm came out at 0.4 to 0.7 of that. Only one of the 93 held nitrogen, and none was a boride or phosphide of an early transition metal.", "numerical_tests": "In tests on other cells, a 4×4×4 mesh moved seven resistivities by −2 to +7%. In PBEsol, 200 atoms moved three glasses' by about 1%, and raised a better conductor's by 19%. Our own sum on VASP's matrix elements agreed within 3% in three cells, in r²SCAN and PBEsol.", "cautions": ["Some of these results are doubtful; see the notes after them."], "at_300_k_microohm_cm": 136.0, "its_standard_error_over_the_cells": 1.0, "by_cell_microohm_cm": {"1": 133.0, "2": 133.0, "3": 139.0, "4": 140.0, "5": 137.0, "6": 136.0}, "at_other_broadenings_microohm_cm": {"0.05 eV": 144.0, "0.2 eV": 134.0, "0.4 eV": 129.0}, "notes_on_the_results": {"cautions": ["In cells 3 and 5, the program found no broadening at which the conductivity is level at 300 K.", "Among the checked alloys that were calculated at 100 to 200 µΩ cm, one constant did as well as this method (22%), so a small difference from another such alloy may not be real."]}}, "thermal_conductivity": {"method": "The electrons' part is from the same Kubo–Greenwood sums, in r²SCAN without spin, by our plane-wave PAW DFT code. The vibrations' part is by the harmonic theory of Allen and Feldman, in r²SCAN without spin, by our plane-wave PAW DFT code. That relaxed the atoms of cells 1 and 2 again, and found the force constants by perturbation theory, at 500 eV and Γ with the levels smeared by 0.2 eV. They were interpolated to 4×4×4 wavevectors, and the theory's delta function was given a standard deviation of 0.69 to 0.71 meV. The structure is frozen at every temperature. Anharmonicity and the long free paths of sound waves are left out.", "known_error": "It failed our check on 17 totals from laboratories, with a root-mean-square error of the logarithm of 44%, against 42% for a guess from one resistivity for all. Without one paper's three Fe–Sn films, whose values are indirect, those are 27 and 39%. By a split made afterwards, the seven non-magnetic ones, all bulk glasses of Zr or Pd, give 9 and 15%, but are too few to judge by. The electrons' part has the resistivity's error. In five non-magnetic glasses the vibrations' part was 0.4 to 0.8 of what the measured total leaves after the Wiedemann–Franz law. Only room temperature was compared.", "total_at_300_k_w_per_m_k": 6.06, "electrons_part_at_300_k_w_per_m_k": 5.35, "their_lorenz_number_v2_per_k2": 2.43e-08, "vibrations_part_at_300_k_w_per_m_k": 0.71, "total_by_temperature_w_per_m_k": {"100 K": 2.32, "150 K": 3.32, "200 K": 4.25, "250 K": 5.16, "300 K": 6.06, "400 K": 7.87, "500 K": 9.71, "600 K": 11.6}}, "thermopower": {"method": "The same Kubo–Greenwood sums, in r²SCAN without spin, by our plane-wave PAW DFT code.", "known_error": "It isn't converged in the mesh or the broadening, and halving or doubling that flipped its sign in about a third of 270 alloys. In three papers' nine glasses, eight of them based on Ca or Ga, its sign was right, and its root-mean-square error was 4 µV/K, against 6 for guessing zero. It didn't follow their changes with composition.", "at_300_k_microvolt_per_k": -3.1, "its_standard_error_over_the_cells": 2.0, "at_other_broadenings_microvolt_per_k": {"0.05 eV": -7.2, "0.2 eV": -2.0}}, "density_of_states": {"method": "Our sums over the same levels, in r²SCAN without spin, by our plane-wave PAW DFT code, each broadened by exp(−x²/s²) with s = 0.15 eV, and counting both spins.", "known_error": "It wasn't checked against measurements. A measured Sommerfeld coefficient is larger than the bare one, by the electrons' coupling to vibrations and spins.", "at_the_fermi_level_per_ev_and_atom": 0.55, "bare_sommerfeld_coefficient_mj_per_k2_and_mole_of_atoms": 1.3, "by_depth_below_the_fermi_level_per_ev_and_atom": {"0.5 eV": 0.61, "1 eV": 0.7, "1.5 eV": 0.76, "2 eV": 0.86, "2.5 eV": 0.91, "3 eV": 0.94, "3.5 eV": 0.95, "4 eV": 0.86, "4.5 eV": 0.72, "5 eV": 0.58, "5.5 eV": 0.47, "6 eV": 0.33, "6.5 eV": 0.02, "7 eV": 0.14, "7.5 eV": 0.14, "8 eV": 0.09}}, "thermodynamics": {"method": "Our harmonic sums over the modes of cells 1 and 2, in r²SCAN without spin, by our plane-wave PAW DFT code, at constant volume and with no part for electrons or spins.", "known_error": "They weren't checked against measurements. They leave out anharmonicity, expansion, the glass transition and the configurational entropy.", "heat_capacity_j_per_g_k": {"100 K": 0.156, "150 K": 0.215, "200 K": 0.252, "250 K": 0.278, "300 K": 0.296, "400 K": 0.317, "500 K": 0.329, "600 K": 0.336}, "vibrational_entropy_at_300_k_j_per_k_and_mole_of_atoms": 24.8, "zero_point_energy_mev_per_atom": 52.7}, "run_times": ["r²SCAN ground state and Kubo–Greenwood sums in our DFT code, 6 runs (100 atoms): 143 to 170 s each on 16 vCPUs (AMD EPYC).", "r²SCAN relaxation, perturbation theory and Allen–Feldman sums in our DFT code, 2 runs (100 atoms): 532 to 563 s each on 16 vCPUs (AMD EPYC)."]}